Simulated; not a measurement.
{"formula": "ZrS2", "space_group": "R-3m", "property": "point defect", "of": {"defect": "interstitial S"}, "method": {"name": "DD-RSH-CAM supercell at one k-point, with the atoms held where r²SCAN+rVV10 left them after a search in PBEsol, and corrected for its size", "program": "VASP 6.6.1, with our DFT code for the band gap and the permittivities, and pydefect 0.10.1 for the correction"}, "notes": ["Charges from 0 to −2 were calculated, in a supercell of 48 atoms whose images lie 9.7 Å apart. There, at one mean-value k-point, away from Γ, VASP relaxed eleven defect structures with PBEsol, and then, with r²SCAN+rVV10, the best at each charge that the defect held. A relaxation stops, often at its first step in the second functional, once it is predicted to gain under 4 meV more in the first or 8 meV in the second, and that gain is counted. One that runs out of steps may have up to 50 meV left. The size correction (after Kumagai and Oba) uses a static permittivity of 6 to 43 by axis.", "VASP then ran DD-RSH-CAM on three of the defect's structures and on the perfect cell, with the atoms held. Those are the states that were stable in r²SCAN or might become so, and the hybrid hasn't tested any other charge. The valence-band top is the perfect cell's highest level, moved by r²SCAN's step from its k-point to the true top, and the gap of 1.8 eV is DD-RSH-CAM's by our DFT code. DD-RSH-CAM's share of exact exchange falls from 100% at short range to 13% at long range, which is the inverse of the crystal's electronic permittivity, and is half way between at 0.4 Å. Where a band edge is made of d levels whose shell isn't full, DD-RSH-CAM's gap can be far too wide: by 1 to 3 eV in the monoxides from MnO to NiO (Liu et al., 2020, J. Phys.: Condens. Matter 32, 015502). In our tests it is 0.7 eV too wide in TiO₂, whose shell is empty, and in LiCoO₂, whose cobalt has no moment, it is 6.5 eV where HSE06 gives 4.2.", "Only its likeliest places were calculated, so a lower one may have been missed. Only the nearest neighbours are listed, so longer bonds may be left out.", "The remaining notes are on the crystal's structure and ground state.", "The gap in r²SCAN+rVV10 is typically 20 to 30% too narrow, by our tests."], "values": {"host_band_gap_eV": 1.82, "stable_charges": [0, -2], "further_charges_may_be_stable": true, "transition_levels": [{"charges": "0/-2", "above_valence_band_eV": 1.78, "below_conduction_band_eV": 0.04}]}, "structure": {"cell": {"a": 3.676, "c": 35.553}, "sites": [["Zr", "6c", 0, 0, 0.0824], ["S", "6c", 0, 0, 0.2104], ["S", "6c", 0, 0, 0.3752]], "relaxed_in": "r²SCAN+rVV10", "starting_structure": "a calculated one from the Alexandria database"}, "ground_state": {"method": "r²SCAN+rVV10", "program": "our DFT code", "energy_above_hull_meV_per_atom": 0, "magnetic_order": "none"}, "notes_on_the_results": {"notes": ["As the Fermi level rises through the gap, the defect's charge goes from 0 to −2. (0/−2) lies 1.78 eV above the valence-band top and 0.04 eV below the conduction-band bottom. It takes more than one electron at once (negative U), and there the charge −1 lies 0.67 eV higher. No positive state was found to be stable in the gap.", "Counting from the valence-band top, the study from r²SCAN+rVV10's energies, in HSE06's gap of 1.6 eV, has (0/−2) at 1.59 eV. That puts (0/−2) 0.04 eV below HSE06's conduction-band bottom.", "At a charge of −2, it has 3 Zr at 2.56 Å and 3 S at 2.65 to 2.69 Å. At a charge of 0, it has 1 S at 2.06 Å, and one S atom has moved 0.9 Å away from it.", "At a charge of 0 and −2 at least one starting structure didn't settle, or rearranged the whole cell, and is left out. No run was made at a positive charge, since the search stops where PBEsol shows no level of the defect's own for more holes, so such a state isn't ruled out. That near the conduction-band bottom, and at so high a charge, (0/−2) may not lie in the gap at all, given the error of the correction for the cell's size. Not every starting structure settled in the search for a distortion that traps a hole at a charge of −2, so a lower state at a charge of −1 may have been missed."], "on_the_method": {"known_error": "This sort of defect wasn't checked systematically, but donors' levels deeper than 0.1 eV were 0.4 eV from measured ones on average, and anion vacancies' 0.2 eV."}}, "run_times": {"this_property": ["Our DFT code, r²SCAN DFPT permittivity and Born charges with their ground state (6 atoms, 121 k-points, 392-point k-mesh for the density and further k-points of its own for the field's response): 46 s on 4 vCPUs (AMD EPYC).", "Our DFT code, RPA@r²SCAN dielectric matrix at one q-point with its ground state (6 atoms, 16 k-points, 1,245 empty bands, 150 eV screening cutoff): 23 s on 16 vCPUs (Intel Xeon).", "Our DFT code, DD-RSH-CAM single point (6 atoms, 121 k-points): 36 s on 16 vCPUs (Intel Xeon).", "Our DFT code, DD-RSH-CAM's screened stand-in single point with band energies, 2 runs (6 atoms, 121 k-points): 60 s (bands at 2 k-points) and 61 s (bands at 1 k-point) on 16 vCPUs (Intel Xeon).", "Our DFT code, r²SCAN single point, 2 runs (6 atoms): 6 s (100 k-points) and 7 s (338 k-points) on 4 vCPUs (AMD EPYC).", "Our DFT code, r²SCAN single point with band energies, 3 runs (6 atoms, 100 k-points): from 5 s (bands at 8 k-points) to 9 s (bands at 61 k-points) on 4 vCPUs (AMD EPYC), summing to 20 s.", "Our DFT code, HSE06 single point with band energies, 2 runs (6 atoms, 121 k-points): 61 s (bands at 1 k-point) and 64 s (bands at 2 k-points) on 16 vCPUs (Intel Xeon).", "Our DFT code, r²SCAN single point with band energies (6 atoms, 128 k-points, bands at 4 k-points): 9 s on 4 vCPUs (Intel Xeon).", "Our DFT code, r²SCAN DFPT Γ-point phonons, permittivity and Born charges with their ground state (6 atoms, 121 k-points, 392-point k-mesh for the density and further k-points of its own for the field's response): 33 s on 16 vCPUs (Intel Xeon).", "pydefect, finite-size charge corrections, 9 runs: 2 to 3 s each on 4 vCPUs (Intel Xeon), summing to 20 s.", "Its runs, timed or not, include those on the perfect crystal, and the semilocal search for the defect's structures."]}}